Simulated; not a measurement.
{"formula": "PdSnTe4", "space_group": "P2/m", "property": "one free layer's structure and bands, and the energy to peel it off the crystal", "method": {"name": "r²SCAN+rVV10", "program": "dft", "known_error": "In our tests its exfoliation energies lay within the wide scatter of measurements for three crystals and 35% under the one measurement for a fourth, and of gapless layers only graphene has been compared, whose work function it put 0.3 eV too low."}, "notes": ["Energies are for each Å² that the layer has in the crystal.", "The layer's values leave out spin–orbit coupling.", "The shortest contact between the crystal's layers is Te–Te.", "The layer was relaxed with about 14 Å of vacuum between its images, keeping its symmetry, and wasn't tested for distortions or unstable vibrations. Its cell is converged to about 0.3% by its stress, with any steps made between relaxations in fixed cells.", "The space group and the ground state are the bulk crystal's, as are the sizes of the errors in the later notes, though their warnings about the method hold for the layer too."], "values": {"exfoliation_energy_meV_per_Å2": 30.1, "exfoliation_energy_meV_per_atom": 150, "layer_band_gap_eV": 0.0, "layer_work_function_eV": 5.02, "layer_magnetic_order": "none", "layer_thickness_between_outermost_nuclei_Å": 3.33, "layer_strain_when_freed_percent": {"least": -4.0, "greatest": -3.3}, "layer_spacing_in_the_crystal_Å": 5.47, "shortest_contact_between_layers_Å": 3.27}, "structure": {"free_layer": {"layer_group_in_its_standard_setting": "p2/m11", "cell": {"a": 4.031, "b": 6.923, "gamma": 90.0}, "columns": ["element", "x", "y", "height_Å"], "atoms": [["Pd", 0.0, 0.0, 0.0], ["Sn", 0.5, 0.5, 0.0], ["Te", 0.0, 0.6885, -1.664], ["Te", 0.5, 0.1439, -1.505], ["Te", 0.5, 0.8561, 1.505], ["Te", 0.0, 0.3115, 1.664]], "relaxed_in": "r²SCAN+rVV10"}, "bulk_crystal": {"cell": {"a": 5.469, "b": 4.167, "c": 7.209, "beta": 89.47}, "sites": [["Pd", "1a", 0, 0, 0], ["Sn", "1f", 0, 0.5, 0.5], ["Te", "2m", 0.2979, 0, 0.6892], ["Te", "2n", 0.2654, 0.5, 0.1424]], "relaxed_in": "r²SCAN+rVV10", "starting_structure": "a calculated one from the Alexandria database"}}, "ground_state": {"method": "r²SCAN+rVV10", "program": "dft", "energy_above_hull_meV_per_atom": 23, "magnetic_order": "none"}, "notes_on_the_results": {"notes": ["The layer's bands touch or nearly do, so in this method any gap is under 0.05 eV."]}, "run_times": {"this_property": ["r²SCAN+rVV10 single point, 13 runs (6 atoms): from 12 s to 34 s (both of those: 1,248 k-points) on 16 vCPUs (AMD EPYC), summing to 4.3 min.", "r²SCAN+rVV10 single point, 2 runs (6 atoms, cell with vacuum): 20 s (112 k-points) and 24 s (104 k-points) on 4 vCPUs (AMD EPYC).", "r²SCAN+rVV10 relaxation in a fixed cell, 5 runs (6 atoms, 104 k-points, cell with vacuum): from 12 s (4 steps) to 19 s (5 steps) on 16 vCPUs (AMD EPYC), summing to 73 s.", "r²SCAN+rVV10 single point with band energies, 2 runs (6 atoms, 112 k-points, cell with vacuum): 13 s (bands at 33 k-points) and 16 s (bands at 148 k-points) on 16 vCPUs (AMD EPYC).", "Together these used 98 vCPU-minutes."]}}